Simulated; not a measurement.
{"material": "amorphous As₂₈Se₇₂", "family": "selector and phase-change alloys", "design": {"base": "Se", "second": "As", "second_percent": 28, "third": null, "third_percent": 0, "fourth": null, "fourth_percent": 0}, "nominal_atomic_percent": {"As": 28.0, "Se": 72.0}, "method": "A learned potential (a NEP) cooled 6 melts of about 100 atoms (starting temperature 1200 K) at 0.7 K/ps, under 0.3 GPa, and another, PET-MAD, annealed them. r²SCAN+rVV10 then relaxed each glass's atoms and volume at 0 K. The melts were cooled under a load, which was chosen to bring six trial glasses near their measured densities. So fast a quench leaves more disorder than a real glass has, and the composition may really crystallise or unmix. VASP then calculated the cells in r²SCAN+rVV10 at one k-point, without spin. A cell counts as relaxed if no force is over 0.15 eV/Å. A learned potential proposes how the ions follow a strain or a field, and directions in which it slides are pinned. That can leave one cell's modulus a fifth too high. The moduli are Voigt's averages, an upper bound. Neighbours are counted within 0.4 Å of the sum of their covalent radii but not across four-membered rings, and their means are over the atoms. The mean bond length averages each kind of bond's median. The formation energy is from the elements' crystals and molecules, whose runs had their own cutoff and k-meshes, with no correction. The electrons' responses are plain r²SCAN's. The spectrum is of independent electrons on a finer mesh, with the empty bands raised by HSE06's shift. Tauc's line is fitted where α is 100,000 to 400,000 per cm. The index is at 1550 nm, from that spectrum alone. The index leaves out the defects' absorption, below the Tauc gap or under 0.25 eV in r²SCAN. A nearly gapless cell's index can be a fifth from the others'.", "check_against_measurements": {"summary": "Against measurements on chalcogenide films and glasses, this method's mean error, and its root-mean-square error in a change, were: density 3% low and 4% (32 cases, and 1 with no value); Young's modulus 14% low and 20% (32 cases); index 7% high and 11% (18 cases); dielectric constant κ 4% high and 24% (8 cases, and 2 with no value); Tauc gap 22% low and 29% (27 cases). Over amorphous materials of all sorts, they were 1% high and 2% for 50 bond lengths, and 1% high and 13% for 53 coordination numbers. Between like materials the Tauc gap did no better than predicting no change. There were too few cases to judge dielectric constant κ. No formation energy or thermal conductivity was compared.", "properties": {"density": {"bar": "met", "least_change_taken_as_resolved": "10%"}, "Young's modulus": {"bar": "missed, with an error in a change of 20%, against a bar of 13% and 44% for predicting no change", "least_change_taken_as_resolved": "22%"}, "refractive index": {"bar": "missed, with an error in a change of 11%, against a bar of 3.5% and 22% for predicting no change", "least_change_taken_as_resolved": "13%"}, "mean bond length": {"bar": "missed, with an error in a change of 2.7% among films, against a bar of 2% and 22% for predicting no change", "least_change_taken_as_resolved": "4%"}, "mean coordination number": {"bar": "missed, with an error in a change of 13% (15% among films), against a bar of 10% and 69% for predicting no change", "least_change_taken_as_resolved": "17%"}}, "failed": {"Tauc gap, between like materials": "an error in a change of 29%, against a bar of 9% and 24% for predicting no change"}}, "remarks": ["Tauc's line is fitted to the cells' mean r²SCAN spectrum of independent electrons, raised by that much, where α is 100,000 to 400,000 cm⁻¹."], "density_g_per_cm3": {"mean": 4.329, "standard_error": 0.029, "cells": 6}, "youngs_modulus_gpa": {"mean": 13.703, "standard_error": 0.593, "cells": 5}, "refractive_index": {"mean": 2.763, "standard_error": 0.026, "cells": 4}, "static_dielectric_constant": {"mean": 9.96, "standard_error": 0.305, "cells": 3}, "tauc_gap_ev": {"mean": 1.509, "standard_error": 0.048, "cells": 4}, "mean_coordination": {"mean": 2.283, "standard_error": 0.006, "cells": 6}, "mean_bond_length_angstrom": {"mean": 2.408, "standard_error": 0.001, "cells": 6}, "formation_energy_ev_per_atom": {"mean": 0.003, "standard_error": 0.001, "cells": 6}, "reuss_lower_bound_on_youngs_modulus_gpa": 12.52, "neighbours": {"As": {"Se": {"number": 3.0, "median_distance_angstrom": 2.426}}, "Se": {"As": {"number": 1.167, "median_distance_angstrom": 2.426}, "Se": {"number": 0.833, "median_distance_angstrom": 2.357}}}, "spectrum": {"note": "Near and below the gap it includes the defect states that so fast a quench leaves.", "photon_energy_ev": [0.5, 1.0, 1.5, 2.0, 2.5, 3.0, 3.5, 4.0, 4.5], "epsilon_2": [0.0, 0.89, 0.34, 1.538, 4.606, 6.958, 8.394, 9.153, 8.989]}, "notes_on_the_results": {"remarks": ["Cell 2 gave no response to a field. Its ε∞ was very uneven or far too large, as a level in the gap can make it, and is left out.", "Cell 5 gave no elastic constants. The learned potential, which proposes the ions' moves, kept sliding into other minima.", "HSE06's highest filled and lowest empty levels at Γ, which may be a defect's, lie 1.79, 0.60, 1.52, 1.39 eV apart in the cells. It puts the six levels on each side of the gap 0.53 eV further apart, on average, than r²SCAN does.", "The cells' own indices are 2.750, 2.823, 2.700, 2.779, and those cells' mean density is 4.305 g/cm³."]}, "run_times": ["melt and quench on a learned NEP in LAMMPS, and an anneal on PET-MAD-S 1.6, 6 runs (100 atoms): 739 to 891 s each on 4 vCPUs (AMD EPYC, Intel Xeon).", "r²SCAN+rVV10 relaxation in VASP, 6 runs (100 atoms): 879 to 1,586 s each on 16 vCPUs (AMD EPYC, Intel Xeon).", "r²SCAN response to a field in VASP, 4 runs (100 atoms): 2,341 to 4,036 s each on 16 vCPUs (AMD EPYC, Intel Xeon).", "r²SCAN+rVV10 force constants in VASP, 4 runs (100 atoms): 465 to 912 s each on 16 vCPUs (AMD EPYC, Intel Xeon).", "r²SCAN+rVV10 elastic constants in VASP, 5 runs (100 atoms): 664 to 1,295 s each on 16 vCPUs (AMD EPYC).", "HSE06 levels in VASP, 4 runs (100 atoms): 184 to 264 s each on 16 vCPUs (AMD EPYC).", "r²SCAN optical spectrum in VASP, 4 runs (100 atoms): 566 to 880 s each on 16 vCPUs (AMD EPYC).", "r²SCAN+rVV10 elastic constants in VASP, with no result: 336 s on 16 vCPUs (AMD EPYC)."]}